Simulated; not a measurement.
{"formula": "Rb2CO3", "space_group": "P2_1/c", "property": "Seebeck coefficient against doping and temperature", "of": {"carriers": "electrons"}, "method": {"name": "Boltzmann equation at a constant relaxation time, on HSE06's bands with spin–orbit coupling, as our own script fitted them to its levels and r²SCAN's", "program": "The DFT code and BoltzTraP2 26.3.1", "known_error": "In our only tests with gaps over 1 eV in r²SCAN, on three oxides and TiCoSb, whose gaps reach 2.2 eV, it fell short of all 14 measured coefficients, typically by a third. Our checks add no k-points between the lines that a note describes, so a value can occasionally be off by several times what they show, above all where many bands cross near an edge, as in a supercell."}, "notes": ["Each mass is that of one parabolic band with as many electrons and the same conductivity or Seebeck coefficient.", "The values without an axis are for grains of all orientations side by side. In so low a symmetry the axes are the conductivity's principal ones, which are found anew at each doping and temperature.", "While one sign of carrier conducts, the coefficient depends on how the relaxation time changes with energy, and not on its length. The second set of values has scattering in proportion to the density of states, which in doped crystals missed measurements by more, nearly always falling short, and sometimes had the wrong sign.", "The highest power factor is sought among the dopings of 10¹⁷ to 10²¹ per cm³ that give the coefficient the carriers' own sign, and leave the Fermi level within 0.5 eV of the gap.", "Doping only moves the Fermi level in the static crystal's bands, which is crude at 10²¹ per cm³. Phonon drag and polarons are left out, and whether the crystal can be so doped or so heated isn't calculated.", "The remaining notes are on the crystal's structure and ground state.", "The gap in r²SCAN is typically 20 to 30% too narrow, by our tests."], "values": {"net_doping_per_cm3": [1e+18, 1e+19, 1e+20, 1e+21], "seebeck_coefficient_microvolt_per_K": {"300 K": [-418, -226, -76, null], "600 K": [-509, -313, -135, null], "900 K": [-562, -365, -179, null]}, "seebeck_coefficient_with_scattering_by_density_of_states_microvolt_per_K": {"300 K": [-374, -185, -50, null], "600 K": [-462, -267, -98, null], "900 K": [-513, -317, -136, null]}, "seebeck_coefficient_by_axis_microvolt_per_K": {"best conducting": {"300 K": [-419, -227, -76, null], "600 K": [-510, -314, -136, null], "900 K": [-564, -366, -181, null]}, "second": {"300 K": [null, null, -75, null], "600 K": [-508, -312, -134, null], "900 K": [-561, -364, -178, null]}, "third": {"300 K": [-418, -226, -76, null], "600 K": [-508, -312, -135, null], "900 K": [-561, -364, -178, null]}}, "conductivity_over_relaxation_time_1e18_per_ohm_m_s": {"300 K": [0.05, 0.5, 4.8, null], "600 K": [0.049, 0.49, 4.7, null], "900 K": [0.048, 0.47, 4.7, null]}, "conductivity_over_relaxation_time_by_axis_1e18_per_ohm_m_s": {"best conducting": {"300 K": [0.054, 0.54, 5.3, null], "600 K": [0.053, 0.53, 5.2, null], "900 K": [0.052, 0.52, 5.2, null]}, "second": {"300 K": [null, null, 4.6, null], "600 K": [0.047, 0.47, 4.5, null], "900 K": [0.045, 0.45, 4.4, null]}, "third": {"300 K": [0.047, 0.47, 4.6, null], "600 K": [0.046, 0.46, 4.5, null], "900 K": [0.045, 0.45, 4.4, null]}}, "fermi_level_above_the_conduction_band_bottom_eV": {"300 K": [-0.06, 0.01, 0.13, null], "600 K": [-0.18, -0.05, 0.12, null], "900 K": [-0.31, -0.13, 0.09, null]}, "conductivity_mass_in_electron_masses": {"300 K": [0.57, 0.57, 0.58, null], "600 K": [0.58, 0.58, 0.59, null], "900 K": [0.59, 0.59, 0.61, null]}, "seebeck_mass_in_electron_masses": {"300 K": [0.56, 0.56, 0.56, null], "600 K": [0.56, 0.56, 0.57, null], "900 K": [0.57, 0.57, 0.57, null]}, "highest_power_factor_over_relaxation_time_1e10_W_per_m_K2_s": {"300 K": 3.1, "600 K": 8.7, "900 K": 16}, "doping_at_that_power_factor_per_cm3": {"300 K": 4e+19, "600 K": 1e+20, "900 K": 2e+20}, "seebeck_coefficient_at_that_power_factor_microvolt_per_K": {"300 K": -131, "600 K": -133, "900 K": -134}, "gap_of_these_bands_eV": 5.31}, "structure": {"cell": {"a": 5.866, "b": 10.044, "c": 7.399, "beta": 98.32}, "sites": [["Rb", "4e", 0.2371, 0.2258, 0.474], ["Rb", "4e", 0.2596, 0.5824, 0.3102], ["C", "4e", 0.2521, 0.5823, 0.7401], ["O", "4e", 0.089, 0.6332, 0.8177], ["O", "4e", 0.2379, 0.0397, 0.1826], ["O", "4e", 0.4301, 0.6528, 0.7164]], "relaxed_in": "r²SCAN", "starting_structure": "a measured one from the Crystallography Open Database"}, "ground_state": {"method": "r²SCAN", "program": "dft", "energy_above_hull_meV_per_atom": 0, "magnetic_order": "none"}, "notes_on_the_results": {"notes": ["The bands are r²SCAN's, corrected by a fit to HSE06's own levels at 36 k-points. Near the edges the fit misses a point that is left out of it by about 1 meV, on average.", "The bands have a gap of 5.31 eV, against a gap of 4.16 eV in r²SCAN with spin–orbit coupling.", "Within 0.3 eV of their bottom, the conduction bands have minima at Γ (one valley).", "The sums count the calculated bands' states within 1.2 eV of the band edges, with BoltzTraP2's limit on the Fermi function's argument (fd._FD_XMAX) set to 60. For the second set, our script finds the mean squared velocity at each energy in bins of 0.005 meV, on up to eight randomly shifted k-meshes.", "BoltzTraP2 interpolated the bands from 312 k-points that symmetry leaves distinct, and misses further points near the edges by about 1 meV. The crystal's lattice planes lie up to 10.0 Å apart, so each k-point near a band edge was put on a line of 12 across the zone, at right angles to those planes. As a check, the sums were repeated with lines of half as many, and with a Fourier series that is smoother from one line to the next, each time with other random shifts. That changes the given tables of Seebeck coefficients and conductivities by 5% or less, with a coefficient's size taken as at least 86 μV/K and at most 500. Any that it changes by over 5%, or doesn't give, is null, as is an axis's coefficient wherever its conductivity is. So is any mass or power factor that rests on one, or itself changes by over 10%, or whose best doping isn't settled.", "A Seebeck coefficient is also null where the Fermi level would lie over 0.5 eV beyond the gap, which wasn't calculated."]}, "run_times": {"this_property": ["r²SCAN+SOC single point with band energies, 4 runs (24 atoms, 24 k-points): from 21 s (bands at 6 k-points) to 50 s (bands at 32 k-points) on 16 vCPUs, summing to 2.4 min.", "Gaussian-process model of a hybrid's correction to the bands, 3 runs: 1 to 2 s each on 4 vCPUs (AMD EPYC), summing to 4 s.", "HSE06+SOC single point with band energies, 3 runs (24 atoms, 12 k-points, light settings): from 82 s (bands at 9 k-points) to 2.5 min (bands at 12 k-points) on 32 vCPUs (Intel Xeon), summing to 5.5 min.", "r²SCAN+SOC single point with band energies, 3 runs (24 atoms, 24 k-points): from 94 s (bands at 65 k-points) to 1.9 min (bands at 66 k-points) on 16 vCPUs (Intel Xeon), summing to 5.3 min.", "BoltzTraP2, band interpolation and Boltzmann transport, 3 runs (24 atoms, 6 bands): from 12 s (223 irreducible k-points) to 13 s (312 irreducible k-points) on 4 vCPUs (Intel Xeon), summing to 37 s.", "BoltzTraP2, band interpolation and search for valleys (24 atoms, 6 bands, 121 irreducible k-points): 2 s on 4 vCPUs (Intel Xeon).", "Together these used 5.0 vCPU-hours."]}}